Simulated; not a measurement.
{"formula": "Ca6MgNi2", "space_group": "Immm", "property": "electric field gradients and quadrupole couplings", "method": {"name": "r²SCAN", "program": "our DFT code", "known_error": "In our tests on 74 crystals, 83 quadrupole couplings of various elements lay typically 10% from the measured ones, and within 25% four times in five, though small ones can be far off."}, "notes": ["The gradients are for atoms at rest. Vzz is the tensor's principal value of largest size. A coupling is the size of eQVzz/h, for the isotope's tabulated quadrupole moment Q (Stone, IAEA, INDC(NDS)-0833, 2021). A site's number counts its element's sites in the structure's order."], "caution": "Some of these results are doubtful; see the notes after them.", "structure": {"cell": {"a": 9.892, "b": 10.135, "c": 10.694}, "sites": [["Ca", "8l", 0, 0.2135, 0.2276], ["Ca", "8m", 0.3081, 0, 0.3212], ["Ca", "8n", 0.2966, 0.1823, 0], ["Mg", "2a", 0, 0, 0], ["Mg", "2c", 0.5, 0.5, 0], ["Ni", "4g", 0, 0.3849, 0], ["Ni", "4j", 0.5, 0, 0.1076]], "relaxed_in": "r²SCAN", "starting_structure": "a calculated one from the Alexandria database"}, "values": {"sites": {"Ca1": {"Vzz_1e21_V_per_m2": 1.25, "asymmetry": 0.36, "isotope": "43Ca", "quadrupole_coupling_size_MHz": 1.24, "highest_NQR_line_MHz": 0.262}, "Ca2": {"Vzz_1e21_V_per_m2": 1.53, "asymmetry": 0.39, "isotope": "43Ca", "quadrupole_coupling_size_MHz": 1.51, "highest_NQR_line_MHz": 0.319}, "Ca3": {"Vzz_1e21_V_per_m2": -2.0, "asymmetry": 0.12, "isotope": "43Ca", "quadrupole_coupling_size_MHz": 1.97, "highest_NQR_line_MHz": 0.422}, "Mg1": {"Vzz_1e21_V_per_m2": -0.53, "asymmetry": 0.19, "Vzz_axis": "along a", "isotope": "25Mg", "quadrupole_coupling_size_MHz": 2.56, "highest_NQR_line_MHz": 0.762}, "Mg2": {"Vzz_1e21_V_per_m2": 0.29, "asymmetry": 0.49, "Vzz_axis": "along a", "isotope": "25Mg", "quadrupole_coupling_size_MHz": 1.39, "highest_NQR_line_MHz": 0.399}, "Ni1": {"Vzz_1e21_V_per_m2": 1.24, "asymmetry": 0.09, "isotope": "61Ni", "quadrupole_coupling_size_MHz": 4.85, "highest_NQR_line_MHz": 2.43}, "Ni2": {"Vzz_1e21_V_per_m2": -0.77, "asymmetry": 0.19, "isotope": "61Ni", "quadrupole_coupling_size_MHz": 3.01, "highest_NQR_line_MHz": 1.51}}}, "ground_state": {"method": "r²SCAN", "program": "our DFT code", "energy_above_hull_meV_per_atom": 45, "magnetic_order": "none"}, "notes_on_the_results": {"notes": ["At Mg2, a coarser mesh of k-points changes the gradient by 5%.", "The gradient at Ni1 and Ni2 is less sure than the known error says. In our repeats of gradients over 0.3 × 10²¹ V/m² that passed our other checks, our DFT code's and VASP's sizes differed by over a quarter at 17 of 48 sites of Ni and 12 of 44 of Ir, against 4% of all others.", "At Ca1, Ca2, Ca3, Ni1 and Ni2, a coarser mesh of k-points may change the gradient by up to a quarter, or by 0.04 × 10²¹ V/m² where it is small."]}, "run_times": {"this_property": ["Our DFT code, r²SCAN single point with electric field gradients, 2 runs (18 atoms): 34 s (192 k-points) and 39 s (7×7×7 k-mesh) on 16 vCPUs (Intel Xeon)."]}}